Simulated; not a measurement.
{"formula": "C12H24Si3", "space_group": "Fdd2", "property": "effective masses", "method": {"name": "r²SCAN+rVV10 without spin–orbit coupling or phonons, as the bare bands' conductivity masses, averaged over each edge's carriers at 300 K", "program": "The DFT code and BoltzTraP2 26.3.1"}, "notes": ["A carrier's mass is the harmonic mean over directions.", "The distance to the next band is the least at one k-point, among the states within 0.1 eV of the edge.", "Coordinates of k are in the reciprocal axes of the conventional cell.", "The remaining notes are on the crystal's structure and ground state.", "In a crystal of molecules, the gap in r²SCAN+rVV10 was typically 35 to 45% narrower than by G₀W₀ in our tests."], "values": {"electron_mass_mₑ": 4.0, "electron_masses_by_direction_mₑ": {"along c": 1.7, "along a": 9.4, "along b": 19}, "electron_density_of_states_mass_mₑ": 5.0, "effective_density_of_conduction_states_at_300_K_per_cm3": 2.8e+20, "conduction_bottom_at": "zone-boundary point k = (1, 0, 0)", "distance_to_the_next_conduction_band_eV": 0.0, "hole_mass_mₑ": 10, "hole_masses_by_direction_mₑ": {"along c": 8.0, "along b": 8.9, "along a": 16}, "hole_density_of_states_mass_mₑ": 9.5, "effective_density_of_valence_states_at_300_K_per_cm3": 7.3e+20, "valence_top_at": "near k = (0, 0, 0.41)", "distance_to_the_next_valence_band_eV": 0.0}, "structure": {"cell": {"a": 18.302, "b": 30.57, "c": 5.721}, "sites": [["Si", "8a", 0, 0, 0], ["Si", "16b", 0.0657, 0.1753, 0.7759], ["C", "16b", -0.006, 0.1563, 0.984], ["C", "16b", 0.0269, 0.2129, 0.5512], ["C", "16b", 0.0459, 0.0416, 0.1867], ["C", "16b", 0.0672, 0.4732, 0.3109], ["C", "16b", 0.1137, 0.4548, 0.1935], ["C", "16b", 0.1098, 0.127, 0.636], ["H", "16b", 0.0046, 0.0588, 0.2898], ["H", "16b", 0.0067, 0.243, 0.631], ["H", "16b", 0.019, 0.3027, -0.038], ["H", "16b", 0.0186, 0.141, 0.1375], ["H", "16b", 0.0411, 0.3171, 0.544], ["H", "16b", 0.0404, 0.3682, 0.3988], ["H", "16b", 0.0676, 0.2212, 0.4188], ["H", "16b", 0.0686, 0.1058, 0.5572], ["H", "16b", 0.0764, 0.0655, 0.084], ["H", "16b", 0.0831, 0.0256, 0.3094], ["H", "16b", 0.1023, 0.3869, 0.7486], ["H", "16b", 0.1098, 0.3575, 0.0132]], "relaxed_in": "r²SCAN+rVV10", "starting_structure": "a measured one from the Crystallography Open Database"}, "ground_state": {"method": "r²SCAN+rVV10", "program": "dft", "energy_above_hull_meV_per_atom": 142, "magnetic_order": "none"}, "notes_on_the_results": {"notes": ["Two bands meet at the conduction bottom, to within 5 meV.", "The remaining notes are on the crystal's structure and ground state.", "Its volume ends 8% smaller than in the measured structure from which it began. The calculation leaves out thermal and zero-point expansion."], "on_the_method": {"known_error": "We have no test on crystals of molecules or on bands as narrow as its electrons' and holes', whose masses depend strongly on the functional, and whose real carriers often hop as small polarons."}}, "run_times": {"this_property": ["r²SCAN+rVV10 single point with band energies, 6 runs (78 atoms, 20 k-points): from 12 s (bands at 1 k-point) to 2.5 min (bands at 320 k-points) on 16 vCPUs, summing to 8.5 min.", "BoltzTraP2, band interpolation and Boltzmann transport (78 atoms, 12 bands, 260 irreducible k-points): 3 s on 4 vCPUs (AMD EPYC).", "Together these used 2.3 vCPU-hours."]}}